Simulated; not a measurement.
{"formula": "LaAuTe", "space_group": "P4/nmm", "property": "electric field gradients and quadrupole couplings", "method": {"name": "r²SCAN+rVV10", "program": "dft", "known_error": "These runs use's own PAW data, which differ from the ground state's."}, "notes": ["The gradients are for atoms at rest. Vzz is the tensor's principal value of largest size. A coupling is the size of eQVzz/h, for the isotope's tabulated quadrupole moment Q (Stone, IAEA, INDC(NDS)-0833, 2021).", "Spin–orbit coupling is left out, which can move the gradients at and beside Au and Te. In our tests it moved some heavy elements' by next to nothing, and Bi's in Bi₂Se₃ by over half."], "caution": "Some of these results are doubtful; see the notes after them.", "values": {"sites": {"La": {"Vzz_1e21_V_per_m2": 0.81, "asymmetry": 0.0, "isotope": "139La", "quadrupole_coupling_size_MHz": 4.03, "highest_NQR_line_MHz": 0.865}, "Au": {"Vzz_1e21_V_per_m2": 20.1, "asymmetry": 0.0, "Vzz_axis": "along c", "isotope": "197Au", "quadrupole_coupling_size_MHz": 265, "highest_NQR_line_MHz": 133}, "Te": {"Vzz_1e21_V_per_m2": -1.46, "asymmetry": 0.0}}}, "structure": {"origin_choice": 2, "cell": {"a": 4.477, "c": 8.61}, "sites": [["La", "2c", 0.25, 0.25, 0.2576], ["Au", "2a", 0.75, 0.25, 0], ["Te", "2c", 0.25, 0.25, 0.6462]], "relaxed_in": "r²SCAN+rVV10", "starting_structure": "a calculated one from the Alexandria database"}, "ground_state": {"method": "r²SCAN+rVV10", "program": "dft", "energy_above_hull_meV_per_atom": 72, "magnetic_order": "none"}, "notes_on_the_results": {"notes": ["By Löwdin's projections in the DFT code, Au's d orbitals hold 9.69 electrons, and dxy + dx²−y² − (dxz + dyz)/2 − dz² is +0.03, with z along the axis of Vzz. These counts move charge from anions to cations, so they compare only between sites with like neighbours, and to about 0.03 electron. A positive imbalance makes Vzz more positive, but uneven p orbitals, which aren't counted, often outweigh it.", "The gradient at Au is less sure than the known error says. Those of linear gold(I) were 11 to 38% too small, and those of square-planar gold(III) up to 1.9 mm/s off, most of all where the measured one is near zero.", "At La and Te, a coarser mesh of k-points may change the gradient by up to a quarter, or by 0.04 × 10²¹ V/m² where it is small.", "The remaining notes are on the crystal's structure and ground state.", "The ground state's bands, in r²SCAN+rVV10, touch or overlap only slightly, and that functional can close a real gap."]}, "run_times": {"this_property": ["r²SCAN+rVV10 single point with electric field gradients (6 atoms, 2,268 k-points): 55 s on 4 vCPUs (Intel Xeon).", "r²SCAN+rVV10 single point with electric field gradients on a coarser k-mesh as a check (6 atoms, 1,000 k-points): 30 s on 4 vCPUs (Intel Xeon).", "r²SCAN+rVV10 single point (6 atoms, 512 k-points): 20 s on 4 vCPUs (AMD EPYC).", "Together these used 7.0 vCPU-minutes."]}}